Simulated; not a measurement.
{"formula": "C8H4N2O2", "space_group": "P2_1/c", "property": "phonon spectrum", "method": {"name": "harmonic phonons by finite displacements in r²SCAN+rVV10", "program": "The DFT code for the forces and phonopy 4.13 for the interpolation, with our own scripts for the force constants and sums", "known_error": "In our tests of r²SCAN on insulators without moments, the highest optical frequency at Γ, without any longitudinal shift, was typically 1.3% from the measured one (91 crystals) and the entropy at 298 K 1.2% (62), with nine in ten within about 6 and 4%, but one soft polar mode was 30% too low."}, "notes": ["The force constants are from frozen waves at 8 distinct wavevectors, on a superlattice that is at least 7 Å across.", "The LO–TO splitting is from Born charges and ε∞ found by perturbation theory with r²SCAN.", "The optical frequencies at Γ are without the shift of the longitudinal modes.", "The sums over the modes are given whether or not the crystal survives to each temperature, and leave out anharmonicity and thermal expansion.", "The low modes, which move whole molecules or free atoms against one another, weren't tested against measurement.", "An instability between the calculated wavevectors could be missed, as could a weak one to a uniform strain.", "The Debye temperature is that of a Debye spectrum with the same mean frequency, and can lie far from the usual one, which rests on the sound waves.", "The dispersion's lines are in the reciprocal axes of the conventional cell, and run from Γ up to the wave that doubles the primitive cell. A point with * is interpolated, which is least sure for the lowest branches, and can make a real mode imaginary. At ζ = 0 the longitudinal modes have their shift for that direction. On a superlattice under 10 Å across, a low mode with * can be off by half or more, as one was in our test of HfVGe. Only the lowest and the highest modes are listed, and … stands for the rest.", "Wavevectors q are in the reciprocal axes of the conventional cell.", "The remaining notes are on the crystal's structure and ground state.", "In a crystal of molecules, the gap in r²SCAN+rVV10 was typically 35 to 45% narrower than by G₀W₀ in our tests."], "caution": "Some of these results are doubtful; see the notes after them.", "structure": {"cell": {"a": 7.313, "b": 3.603, "c": 11.964, "beta": 98.4}, "sites": [["C", "4e", 0.0476, 0.1369, 0.392], ["C", "4e", 0.1252, 0.0104, 0.5973], ["C", "4e", 0.1661, 0.1397, 0.4927], ["C", "4e", 0.4001, 0.2171, 0.6231], ["H", "4e", 0.0867, 0.2387, 0.3138], ["H", "4e", 0.4615, 0.6928, 0.3438], ["O", "4e", 0.3435, 0.227, 0.0108], ["N", "4e", 0.2803, 0.0654, 0.678]], "relaxed_in": "r²SCAN+rVV10", "starting_structure": "a measured one from the Crystallography Open Database"}, "values": {"has_imaginary_modes": null, "highest_frequency_cm-1": 3222, "optical_frequencies_at_gamma_cm-1": [45, 57, 65, 68, 86, 92, 101, 111, 118, 153, 160, 219, 220, 331, 333, 348, 351, 397, 401, 412, 429, 445, 446, 449, 452, 626, 629, 636, 637, 717, 718, 746, 746, 773, 778, 784, 787, 790, 795, 855, 856, 867, 872, 886, 888, 906, 907, 909, 910, 929, 931, 943, 945, 1071, 1084, 1085, 1088, 1110, 1111, 1117, 1125, 1192, 1195, 1213, 1223, 1307, 1309, 1328, 1330, 1334, 1336, 1407, 1408, 1467, 1468, 1515, 1516, 1523, 1533, 1538, 1550, 1626, 1630, 1661, 1664, 3201, 3201, 3202, 3204, 3218, 3220, 3220, 3220], "highest_longitudinal_frequency_at_gamma_cm-1": 3222, "frequencies_at_zone_boundary_cm-1": {"q = (0, 0, 1/2)": [21, 21, 42, 42, 57, 57, 69, 69, 102, 102, 112, 112, 157, 157, 219, 219, 332, 332, 350, 350, 398, 398, 422, 422, 446, 446, 450, 450, 627, 627, 636, 636, 718, 718, 746, 746, 776, 776, 784, 784, 795, 795, 856, 856, 869, 869, 888, 888, 906, 906, 910, 910, 930, 930, 944, 944, 1085, 1085, 1088, 1088, 1110, 1110, 1122, 1122, 1194, 1194, 1219, 1219, 1308, 1308, 1328, 1328, 1336, 1336, 1408, 1408, 1467, 1467, 1515, 1515, 1526, 1526, 1546, 1546, 1628, 1628, 1662, 1662, 3201, 3201, 3203, 3203, 3220, 3220, 3220, 3220], "q = (1/2, 0, 0)": [39, 48, 49, 59, 60, 65, 70, 80, 83, 85, 97, 103, 159, 164, 227, 227, 333, 334, 354, 362, 395, 400, 413, 430, 436, 437, 449, 452, 627, 627, 636, 636, 716, 718, 746, 746, 773, 778, 784, 785, 795, 796, 856, 857, 866, 871, 886, 887, 907, 909, 909, 910, 927, 934, 940, 948, 1078, 1084, 1084, 1084, 1092, 1108, 1124, 1132, 1198, 1199, 1213, 1223, 1304, 1307, 1330, 1332, 1334, 1335, 1409, 1409, 1466, 1467, 1517, 1518, 1521, 1534, 1540, 1553, 1627, 1628, 1660, 1661, 3201, 3202, 3202, 3204, 3218, 3219, 3220, 3221], "q = (1/2, 0, 1/2)": [41, 41, 55, 55, 66, 66, 74, 74, 84, 84, 96, 96, 162, 162, 227, 227, 333, 333, 360, 360, 397, 397, 422, 422, 437, 437, 450, 450, 627, 627, 636, 636, 717, 717, 746, 746, 776, 776, 784, 784, 796, 796, 857, 857, 869, 869, 887, 887, 908, 908, 910, 910, 930, 930, 944, 944, 1079, 1079, 1084, 1084, 1100, 1100, 1128, 1128, 1199, 1199, 1219, 1219, 1305, 1305, 1331, 1331, 1334, 1334, 1409, 1409, 1467, 1467, 1518, 1518, 1525, 1525, 1549, 1549, 1627, 1627, 1660, 1660, 3201, 3201, 3203, 3203, 3219, 3219, 3220, 3220], "q = (1/2, 1/2, 0)": [54, 54, 70, 70, 81, 81, 87, 87, 126, 126, 130, 130, 193, 193, 233, 233, 348, 348, 354, 354, 397, 397, 427, 427, 444, 444, 448, 448, 634, 634, 640, 640, 717, 717, 750, 750, 777, 777, 782, 782, 794, 794, 851, 851, 883, 883, 886, 886, 912, 912, 916, 916, 930, 930, 942, 942, 1077, 1077, 1084, 1084, 1098, 1098, 1120, 1120, 1193, 1193, 1218, 1218, 1303, 1303, 1327, 1327, 1334, 1334, 1409, 1409, 1466, 1466, 1515, 1515, 1524, 1524, 1541, 1541, 1627, 1627, 1658, 1658, 3202, 3202, 3202, 3202, 3219, 3219, 3220, 3220], "q = (1/2, 1/2, 1/2)": [56, 56, 74, 74, 80, 80, 84, 84, 125, 125, 130, 130, 193, 193, 233, 233, 350, 350, 351, 351, 397, 397, 427, 427, 444, 444, 449, 449, 634, 634, 640, 640, 717, 717, 750, 750, 776, 776, 783, 783, 794, 794, 851, 851, 883, 883, 887, 887, 913, 913, 915, 915, 930, 930, 942, 942, 1078, 1078, 1083, 1083, 1098, 1098, 1120, 1120, 1193, 1193, 1218, 1218, 1303, 1303, 1328, 1328, 1334, 1334, 1409, 1409, 1466, 1466, 1515, 1515, 1524, 1524, 1541, 1541, 1627, 1627, 1658, 1658, 3201, 3201, 3203, 3203, 3219, 3219, 3220, 3220], "q = (0, 1/2, 0)": [64, 64, 75, 75, 88, 88, 111, 111, 117, 117, 130, 130, 191, 191, 228, 228, 347, 347, 358, 358, 399, 399, 425, 425, 436, 436, 449, 449, 633, 633, 642, 642, 716, 716, 750, 750, 777, 777, 782, 782, 795, 795, 849, 849, 886, 886, 888, 888, 912, 912, 914, 914, 929, 929, 942, 942, 1076, 1076, 1084, 1084, 1096, 1096, 1121, 1121, 1195, 1195, 1217, 1217, 1300, 1300, 1332, 1332, 1333, 1333, 1409, 1409, 1465, 1465, 1515, 1515, 1523, 1523, 1541, 1541, 1627, 1627, 1657, 1657, 3202, 3202, 3202, 3202, 3219, 3219, 3220, 3220], "q = (0, 1/2, 1/2)": [68, 68, 69, 69, 87, 87, 115, 115, 116, 116, 129, 129, 190, 190, 228, 228, 349, 349, 356, 356, 399, 399, 426, 426, 436, 436, 449, 449, 633, 633, 642, 642, 716, 716, 750, 750, 776, 776, 782, 782, 795, 795, 849, 849, 885, 885, 888, 888, 912, 912, 914, 914, 929, 929, 942, 942, 1076, 1076, 1083, 1083, 1096, 1096, 1121, 1121, 1195, 1195, 1217, 1217, 1300, 1300, 1333, 1333, 1333, 1333, 1409, 1409, 1465, 1465, 1516, 1516, 1523, 1523, 1541, 1541, 1627, 1627, 1657, 1657, 3201, 3201, 3202, 3202, 3219, 3219, 3220, 3220]}, "dispersion_cm-1": {"(ζ, 0, 0)": {"ζ = 0": [0, 0, 0, 46, 57, 65, 68, 86, 92, 101, 111, 118, 153, 160, 219, 220, 331, "…", 3204, 3220, 3220, 3220, 3221], "ζ = 1/4*": [26, 30, 46, 56, 60, 69, 69, 84, 91, 92, 96, 109, 156, 157, 223, "…", 3204, 3219, 3219, 3220, 3221], "ζ = 1/2": [39, 48, 49, 59, 60, 65, 70, 80, 83, 85, 97, 103, 159, 164, 227, "…", 3204, 3218, 3219, 3220, 3221]}, "(0, ζ, 0)": {"ζ = 0": [0, 0, 0, 45, 57, 65, 68, 86, 92, 101, 111, 118, 153, 160, 219, 222, 331, "…", 3202, 3204, 3218, 3220, 3220, 3220], "ζ = 1/4*": [33, 51, 66, 68, 77, 82, 90, 93, 110, 110, 111, 118, 174, 179, 222, "…", 3203, 3218, 3219, 3220, 3220], "ζ = 1/2": [63, 63, 75, 75, 88, 88, 111, 111, 117, 117, 130, 130, 191, 191, 228, 228, 347, 347, 358, 358, 399, 399, 425, 425, 436, 436, 449, 449, 633, 633, "…", 1657, 1657, 3202, 3202, 3202, 3202, 3219, 3219, 3220, 3220]}, "(0, 0, ζ)": {"ζ = 0": [0, 0, 0, 45, 57, 65, 68, 86, 92, 101, 111, 118, 153, 161, 219, 220, 331, "…", 3204, 3220, 3220, 3220, 3220], "ζ = 1/4*": [11, 18, 31, 38, 57, 63, 67, 79, 97, 102, 110, 116, 154, 160, 219, "…", 3204, 3220, 3220, 3220, 3220], "ζ = 1/2": [21, 21, 42, 42, 57, 57, 69, 69, 102, 102, 112, 112, 157, 157, 219, 219, 332, 332, 350, 350, 398, 398, 422, 422, 446, 446, 450, 450, 627, 627, "…", 1662, 1662, 3201, 3201, 3203, 3203, 3220, 3220, 3220, 3220]}}, "density_of_states": {"bin_width_cm-1": 200, "percent_of_modes": [15, 8, 6, 15, 15, 10, 8, 10, 4, 0, 0, 0, 0, 0, 0, 0, 8]}, "mean_frequency_cm-1": 1022, "mean_frequency_by_element_cm-1": {"C": 895, "H": 1648, "O": 599, "N": 704}, "debye_temperature_of_the_mean_frequency_K": 1961, "widest_gap_cm-1": 1537, "branch_groups": [{"branches": 12, "range_cm-1": [0, 132], "kinetic_energy_percent": {"C": 52, "O": 23, "N": 21}}, {"branches": 2, "range_cm-1": [152, 193], "kinetic_energy_percent": {"C": 78}}, {"branches": 2, "range_cm-1": [219, 233], "kinetic_energy_percent": {"O": 45, "N": 43, "C": 12}}, {"branches": 4, "range_cm-1": [331, 362], "kinetic_energy_percent": {"C": 71, "O": 11, "N": 10}}, {"branches": 2, "range_cm-1": [395, 401], "kinetic_energy_percent": {"C": 47, "O": 24, "N": 22}}, {"branches": 6, "range_cm-1": [412, 452], "kinetic_energy_percent": {"C": 56, "O": 15, "N": 15, "H": 13}}, {"branches": 4, "range_cm-1": [625, 643], "kinetic_energy_percent": {"C": 39, "O": 22, "N": 21, "H": 17}}, {"branches": 2, "range_cm-1": [716, 718], "kinetic_energy_percent": {"C": 64, "H": 13, "O": 12, "N": 11}}, {"branches": 2, "range_cm-1": [746, 750], "kinetic_energy_percent": {"C": 86, "N": 12}}, {"branches": 6, "range_cm-1": [773, 799], "kinetic_energy_percent": {"C": 67, "O": 14, "N": 10}}, {"branches": 2, "range_cm-1": [849, 857], "kinetic_energy_percent": {"C": 52, "H": 30, "N": 10}}, {"branches": 4, "range_cm-1": [866, 890], "kinetic_energy_percent": {"H": 68, "C": 30}}, {"branches": 4, "range_cm-1": [905, 917], "kinetic_energy_percent": {"H": 70, "C": 26}}, {"branches": 2, "range_cm-1": [927, 934], "kinetic_energy_percent": {"O": 37, "N": 36, "C": 21}}, {"branches": 2, "range_cm-1": [940, 948], "kinetic_energy_percent": {"O": 46, "N": 33, "C": 19}}, {"branches": 8, "range_cm-1": [1071, 1132], "kinetic_energy_percent": {"C": 50, "O": 25, "H": 19}}, {"branches": 2, "range_cm-1": [1192, 1199], "kinetic_energy_percent": {"C": 56, "H": 33}}, {"branches": 2, "range_cm-1": [1213, 1223], "kinetic_energy_percent": {"H": 73, "C": 25}}, {"branches": 2, "range_cm-1": [1300, 1309], "kinetic_energy_percent": {"C": 72, "N": 18}}, {"branches": 4, "range_cm-1": [1327, 1338], "kinetic_energy_percent": {"H": 53, "C": 26, "N": 16}}, {"branches": 2, "range_cm-1": [1407, 1409], "kinetic_energy_percent": {"C": 79, "H": 16}}, {"branches": 2, "range_cm-1": [1465, 1470], "kinetic_energy_percent": {"C": 81, "H": 14}}, {"branches": 6, "range_cm-1": [1515, 1557], "kinetic_energy_percent": {"C": 71, "N": 21}}, {"branches": 2, "range_cm-1": [1626, 1630], "kinetic_energy_percent": {"C": 96}}, {"branches": 2, "range_cm-1": [1657, 1664], "kinetic_energy_percent": {"C": 94}}, {"branches": 4, "range_cm-1": [3201, 3204], "kinetic_energy_percent": {"H": 91}}, {"branches": 4, "range_cm-1": [3218, 3222], "kinetic_energy_percent": {"H": 91}}], "zero_point_energy_meV_per_atom": 190.1, "vibrational_free_energy_meV_per_atom": {"50 K": 190, "100 K": 189, "200 K": 183, "298 K": 175, "600 K": 130, "1000 K": 33}, "vibrational_entropy_J_per_K_mol_atoms": {"50 K": 1.3, "100 K": 3.3, "200 K": 6.7, "298 K": 9.8, "600 K": 18.6, "1000 K": 28.0}, "isochoric_heat_capacity_J_per_K_mol_atoms": {"50 K": 2.1, "100 K": 3.7, "200 K": 6.4, "298 K": 9.3, "600 K": 16.2, "1000 K": 20.2}, "isochoric_specific_heat_at_298_K_J_per_g_K": 0.931, "mean_on_site_force_constant_N_per_m": {"C": 809, "H": 229, "O": 492, "N": 611}, "rms_displacement_along_one_axis_at_298_K_Å": null, "rms_displacement_along_one_axis_at_0_K_Å": null, "rms_displacement_by_axis_at_298_K_Å": null}, "ground_state": {"method": "r²SCAN+rVV10", "program": "dft", "energy_above_hull_meV_per_atom": 303, "magnetic_order": "none"}, "notes_on_the_results": {"notes": ["The mode of 21 cm⁻¹ at q = (0, 0, 1/2) is within the calculation's noise of zero, and so might be imaginary.", "The zone's boundary is listed only where a wave doubles the cell. The softest mode there has 58% of its kinetic energy on C, 21% on N and 17% on O, and moves the atoms mostly along b.", "A mode at Γ or on the zone's boundary is too soft, beside the calculation's noise, to be sure of its frequency or that it's real, so the displacements are unsettled and may be far off, and the sums at 50 to 200 K are less sure than the rest."]}, "run_times": {"this_property": ["r²SCAN+rVV10 single point, 217 runs: from 5 s (32 atoms, 48 k-points) to 43 s (64 atoms, 24 k-points) on 16 vCPUs, summing to 76 min.", "r²SCAN DFPT permittivity and Born charges with their ground state (32 atoms, 36 k-points, further k-points of its own for the field's response): 30 s on 16 vCPUs (Intel Xeon).", "phonopy, phonon spectrum and thermal properties from given force constants (32 atoms): 13 s on 4 vCPUs (AMD EPYC).", "phonopy, phonon density of states from given force constants (32 atoms): 5 s on 4 vCPUs (AMD EPYC).", "phonopy, phonon dispersion from given force constants (32 atoms): 2 s on 4 vCPUs (AMD EPYC).", "Together these used 21 vCPU-hours."]}}